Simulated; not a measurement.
{"formula": "NaS2", "space_group": "I-42d", "property": "refractive index and optical absorption", "method": {"name": "r²SCAN by independent particles, moved to HSE06's gap, without excitons, local fields, phonons or spin–orbit coupling", "program": "dft", "known_error": "In our tests on 54 crystals with direct gaps over 1.2 eV, it missed the refractive index measured below the gap by 3% on average, while Abbe numbers were about a quarter too high, and absorption near the edge was often only half the measured."}, "notes": ["Local fields, which are strong in a molecule or a molecular ion, would lower the index most along its bonds, and can halve the birefringence.", "The onsets share the error of HSE06's gap. In our tests on 150 semiconductors to which it gave 1 to 4 eV, HSE06 missed the measured gap by 0.3 eV on average, and was up to about 1 eV too narrow in ionic ones.", "Coordinates of k are in the reciprocal axes of the conventional cell.", "The remaining notes are on the crystal's structure and ground state.", "The gap in r²SCAN is typically 20 to 30% too narrow, by our tests."], "structure": {"cell": {"a": 9.622, "c": 11.714}, "sites": [["Na", "8c", 0, 0, 0.1747], ["Na", "8d", 0.2708, 0.25, 0.125], ["S", "16e", 0.0325, 0.2531, 0.2968], ["S", "16e", 0.1171, 0.6468, 0.6483]], "relaxed_in": "r²SCAN", "starting_structure": "a measured one from the Crystallography Open Database"}, "values": {"refractive_index_at_long_wavelengths": 2.11, "electronic_permittivity": 4.47, "refractive_index_at_589_nm": 2.23, "refractive_index_at_589_nm_by_polarisation": {"across c": 2.31, "along c": 2.04}, "birefringence_at_long_wavelengths": 0.225, "birefringence_at_589_nm": 0.278, "abbe_number": 13, "onset_of_direct_absorption_at_1_per_μm_eV": 3.25, "onset_above_band_gap_eV": 0.16, "onset_of_direct_absorption_at_10_per_μm_eV": 3.59, "direct_absorption_at_589_nm_per_μm": 0, "efficiency_of_an_ideal_solar_cell_0.5_μm_thick_by_direct_absorption_percent": 2.6}, "ground_state": {"method": "r²SCAN", "program": "dft", "energy_above_hull_meV_per_atom": 0, "magnetic_order": "none"}, "notes_on_the_results": {"notes": ["Every transition is moved up by 0.80 eV, which makes the least direct gap 3.18 eV, as in HSE06. The band gap in HSE06 is 3.09 eV, and without phonons nothing is absorbed between the two.", "The transition across r²SCAN's least direct gap, at a point near k = (0.3, 0.3, 0), is weak: its Kane energy 2|p|²/m is 0.01 eV, as a mean over polarisations (0.02 across c and 0.00 along c). The first transition at that point whose mean Kane energy is 1 eV or more lies 1.04 eV higher.", "The polarisations' onsets lie close together: their spread, from where one reaches 1 per μm to where all do, is 0.01 eV.", "Up to 10 eV, the mean ε₂, smoothed, has peaks of 5.6 at 4.3 eV, 3.8 at 6.3 eV and 6.9 at 9.0 eV.", "Sunlight (AM1.5G) offers 1.4 mA/cm² above the band gap of 3.09 eV, of which a film 500 nm thick on a mirror, with no reflection at its front, absorbs 1.0 by direct transitions. With only the radiative loss of a perfect absorber with that gap, a film's efficiency would be 2.6%."]}, "run_times": {"this_property": ["HSE06 single point with band energies (24 atoms, 16 k-points, bands at 6 k-points): 68 s on 16 vCPUs (AMD EPYC).", "r²SCAN single point with independent-particle optics, 2 runs (24 atoms, 32 k-points): 32 s (1 k-point for the optics, 40 empty bands) and 7.2 min (101 empty bands) on 4 vCPUs (AMD EPYC).", "Together these used 49 vCPU-minutes."]}}